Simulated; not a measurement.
{"material": "amorphous SiO₂/largely crystalline HfO₂ with an oxide layer of 75% Ga and 25% Ba", "family": "dipole layers between amorphous silica and largely crystalline hafnia", "design": {"dopant": "Ga", "codopant": "Ba", "share": 25}, "added_cations_1e14_per_cm2": {"Ba": 1.81, "Ga": 5.44}, "method": "Learned potentials made this structure. NEP89 quenched the two films, and PET-MAD relaxed them, and then, with every mass set to 25 u, melted the middle of the stack at 5000 K, held it at 3200 K for 4.5 ps, cooled it to 1400 K in 9 ps and then to 100 K, and relaxed it. r²SCAN at 500 eV (PAW, Γ point, dipole correction) then relaxed it for up to 12 steps, towards 0.12 eV/Å. Atoms tagged 0 stayed where the potentials put them, and those tagged 2 moved as one body. The undoped stacks' and crystalline oxides' values were calculated beforehand in the DFT code, with the same PAW files. A threshold shift is the vacuum step of a blank, which is the same stack with a layer of HfO₂, less this stack's.", "check_against_measurements": "This method missed its check: for six elements, differences between mean shifts were 0.32 V off, where 0.25 was allowed and predicting no change gives 0.44. That supports a large change's direction, and not its size. The other quantities are unchecked. No measured shift was compared for Ba. No measured shift was compared for Ga.", "limits": "There is no silicon channel, gate metal or fixed charge, and the layer was put at the interface by hand. The potentials have no explicit long-range electrostatics. PET-MAD's energies favour large dipoles more than r²SCAN's do, so it probably exaggerates differences between layers. The slab's free faces can set its gap. The melt's height is fixed by an assumed volume for each oxide, which the added thickness mostly repeats.", "note": "This is one small glass. Its step scatters from glass to glass by 0.6 to 1.2 V, depending on the layer, so only the mean of many is a prediction. A state's shares are as the DFT code divides it among the atoms, and another division would give other shares.", "zero_of_the_shifts": "The blank only adds HfO₂ to HfO₂, which should shift nothing, yet its vacuum step lies 0.26 ± 0.05 V from that of the stack with no layer, for an unknown cause. So the zero of these shifts is unsure by about that much, and those from the blank were mostly more negative than the measured ones.", "threshold_shift_of_all_cells_V": {"mean": -0.39, "standard_error": 0.079, "cells": 128, "mean_from_the_stack_with_no_layer": -0.126}, "r2SCAN": {"vacuum_step_hafnia_less_silica_eV": -0.816, "slab_gap_eV": 3.866, "highest_filled_state_shares": {"O": 0.95, "Si": 0.0, "Hf": 0.04, "Ga": 0.0, "Ba": 0.0}, "lowest_empty_state_shares": {"O": 0.57, "Si": 0.09, "Hf": 0.1, "Ga": 0.21, "Ba": 0.03}, "threshold_shift_V": -1.008, "largest_force_left_eV_per_angstrom": 0.562, "dopants": {"Ba": {"effective_coordination_number": 5.55, "oxygen_bond_angstrom": 2.728, "share_of_its_oxygens_on_Si": 0.45, "share_of_its_oxygens_on_Hf": 0.55}, "Ga": {"effective_coordination_number": 4.18, "oxygen_bond_angstrom": 1.863, "share_of_its_oxygens_on_Si": 0.43, "share_of_its_oxygens_on_Hf": 0.65}}, "Si_O_Si_bridges": 41, "oxygens_on_one_Si": 14, "O_O_bonds": 0}, "structure_from_the_learned_potentials": {"cell_angstrom": [10.5, 10.5, 29.0], "elements": "O Si O O O O O O Si Si O O O Si O O O Si O O Si O O O Si Si O Si Si Si Si O O O O O O Si Si O Si O Si O O O O O Si Si O O O Si O O O Si O O Si O Si O O Si Si O O O O O Hf O O O Hf O O O O O O O O O Hf O Hf O O O O O O O Hf O O O O O Hf O Hf O O O Hf O Hf Hf Hf O O O Hf O Hf Hf O O O Hf Hf O Hf O Hf O O Hf O O O Hf O Hf Hf Hf O Hf O O O O O Ga O Ba O Ga O Ga O O O Ga Ga Ba O Ga O", "tags": "1100001100011111010100011011000110001000100101011100010010010101011010002121112222112222121221221112211112122222121211112112212221221111121221111111111111111111111", "positions_angstrom": [[0.399, 1.499, 16.453], [0.808, 1.179, 9.41], [7.84, 9.416, 5.766], [8.157, 5.403, 7.556], [1.144, 0.239, 6.013], [3.814, 4.537, 5.754], [6.983, 8.906, 10.43], [6.457, 0.962, 9.932], [5.002, 1.686, 6.288], [2.759, 5.348, 6.716], [5.724, 2.92, 5.543], [3.082, 10.073, 12.387], [4.414, 9.779, 10.051], [2.963, 9.628, 10.822], [0.289, 4.238, 12.286], [7.064, 6.238, 14.488], [7.448, 3.324, 9.064], [0.204, 4.139, 10.697], [1.737, 1.59, 8.135], [2.551, 8.026, 10.789], [8.158, 5.497, 5.928], [0.932, 2.723, 5.815], [3.029, 6.828, 6.135], [9.265, 4.638, 10.056], [8.36, 8.627, 11.306], [9.995, 9.21, 8.818], [8.387, 7.302, 12.318], [1.868, 0.917, 16.169], [6.322, 9.556, 6.332], [4.019, 7.942, 6.75], [8.679, 4.283, 8.606], [5.296, 5.8, 10.082], [1.111, 5.275, 9.953], [1.177, 5.092, 6.615], [6.14, 9.698, 7.95], [0.122, 8.522, 5.77], [2.185, 1.042, 14.56], [4.744, 5.787, 8.612], [5.435, 4.437, 5.997], [9.903, 0.354, 8.868], [8.396, 7.055, 13.983], [5.652, 0.36, 5.672], [0.051, 3.935, 6.393], [5.891, 4.564, 12.274], [9.838, 3.474, 7.788], [5.016, 3.23, 10.14], [8.956, 8.503, 7.806], [1.765, 0.112, 10.246], [3.49, 0.409, 13.726], [6.112, 2.397, 9.23], [4.578, 7.365, 8.187], [5.369, 8.294, 5.918], [9.338, 4.465, 5.439], [8.169, 10.016, 13.864], [8.583, 6.984, 5.528], [2.973, 9.179, 6.66], [0.464, 2.532, 10.245], [1.333, 9.26, 6.617], [5.412, 1.902, 7.834], [3.384, 5.083, 11.545], [9.041, 8.372, 6.184], [8.599, 9.895, 12.294], [1.845, 1.586, 6.515], [8.345, 8.562, 14.568], [5.596, 4.886, 7.559], [4.876, 4.561, 11.099], [5.992, 9.928, 9.586], [3.397, 1.702, 6.106], [9.63, 8.562, 10.268], [3.217, 5.222, 8.299], [0.969, 8.95, 8.173], [6.674, 5.241, 5.298], [6.463, 7.775, 23.275], [4.151, 9.876, 14.792], [10.419, 6.036, 23.649], [2.043, 5.043, 18.874], [8.252, 8.703, 18.439], [9.922, 4.566, 18.39], [2.361, 9.532, 23.696], [5.166, 9.524, 23.645], [2.68, 4.277, 21.872], [10.46, 4.288, 21.685], [3.882, 2.493, 19.983], [6.826, 4.962, 18.772], [2.362, 6.027, 23.69], [7.936, 0.778, 21.884], [6.462, 0.775, 23.272], [7.608, 9.529, 23.702], [6.369, 5.697, 16.799], [10.466, 0.779, 21.688], [7.399, 9.995, 17.126], [10.412, 2.54, 23.639], [2.686, 0.777, 21.881], [4.596, 10.328, 17.858], [5.216, 7.769, 21.687], [7.938, 7.782, 21.891], [3.89, 8.784, 16.392], [8.152, 4.548, 16.594], [6.606, 8.397, 19.418], [5.209, 4.274, 21.679], [2.356, 2.531, 23.691], [9.309, 2.512, 19.948], [6.209, 1.001, 17.496], [5.408, 2.003, 15.979], [0.766, 3.911, 19.711], [10.468, 7.793, 21.696], [4.315, 5.986, 20.03], [7.932, 4.283, 21.879], [3.8, 6.026, 22.162], [7.603, 2.529, 23.69], [9.05, 6.032, 22.175], [1.212, 4.281, 23.268], [2.884, 5.903, 17.225], [5.215, 0.771, 21.684], [9.126, 9.881, 19.903], [5.165, 6.02, 23.641], [4.753, 7.903, 19.479], [6.362, 2.446, 18.912], [0.933, 8.499, 18.044], [9.562, 6.074, 16.953], [5.161, 2.527, 23.638], [2.061, 9.813, 16.603], [2.531, 4.39, 15.835], [1.218, 7.782, 23.279], [1.212, 0.781, 23.273], [2.897, 7.876, 18.215], [3.801, 9.528, 22.167], [7.608, 6.025, 23.7], [9.046, 2.532, 22.165], [0.987, 6.701, 16.785], [10.418, 9.54, 23.66], [3.796, 2.528, 22.161], [1.331, 2.051, 19.472], [9.644, 6.262, 14.712], [3.827, 9.601, 20.115], [8.185, 3.399, 18.392], [9.864, 7.344, 18.67], [6.458, 4.276, 23.267], [3.075, 0.773, 19.144], [9.054, 9.532, 22.179], [2.686, 7.78, 21.884], [5.109, 4.105, 19.549], [7.326, 2.989, 13.987], [1.344, 10.111, 19.237], [6.675, 0.031, 14.019], [2.931, 1.76, 17.12], [4.477, 4.475, 17.668], [2.462, 6.266, 10.447], [9.183, 0.528, 14.607], [9.849, 3.016, 14.281], [3.246, 7.16, 15.552], [10.405, 0.757, 19.811], [5.091, 7.194, 17.411], [6.439, 4.582, 13.943], [9.901, 9.465, 17.2], [4.422, 1.682, 13.379], [7.862, 7.112, 17.063], [6.058, 1.703, 14.173], [4.017, 3.312, 16.183], [1.828, 5.921, 13.818], [8.234, 1.852, 17.162], [9.294, 0.493, 16.436], [5.288, 4.63, 15.369]]}, "structure_after_r2SCAN": {"cell_angstrom": [10.5, 10.5, 29.0], "elements": "O Si O O O O O O Si Si O O O Si O O O Si O O Si O O O Si Si O Si Si Si Si O O O O O O Si Si O Si O Si O O O O O Si Si O O O Si O O O Si O O Si O Si O O Si Si O O O O O Hf O O O Hf O O O O O O O O O Hf O Hf O O O O O O O Hf O O O O O Hf O Hf O O O Hf O Hf Hf Hf O O O Hf O Hf Hf O O O Hf Hf O Hf O Hf O O Hf O O O Hf O Hf Hf Hf O Hf O O O O O Ga O Ba O Ga O Ga O O O Ga Ga Ba O Ga O", "tags": "1100001100011111010100011011000110001000100101011100010010010101011010002121112222112222121221221112211112122222121211112112212221221111121221111111111111111111111", "positions_angstrom": [[0.925, 1.317, 16.218], [0.8, 1.167, 9.4], [7.84, 9.416, 5.766], [8.157, 5.403, 7.556], [1.144, 0.239, 6.013], [3.814, 4.537, 5.754], [6.946, 8.833, 10.355], [6.479, 0.927, 9.919], [5.002, 1.686, 6.288], [2.759, 5.348, 6.716], [5.724, 2.92, 5.543], [3.093, 9.751, 12.264], [4.389, 9.744, 9.945], [2.927, 9.512, 10.663], [0.417, 4.335, 12.163], [7.442, 6.106, 14.28], [7.448, 3.324, 9.064], [0.18, 4.131, 10.607], [1.737, 1.59, 8.135], [2.477, 7.941, 10.472], [8.158, 5.497, 5.928], [0.932, 2.723, 5.815], [3.029, 6.828, 6.135], [9.182, 4.608, 10.098], [8.321, 8.622, 11.231], [9.995, 9.21, 8.818], [8.51, 7.28, 12.168], [2.4, 0.764, 15.922], [6.322, 9.556, 6.332], [4.019, 7.942, 6.75], [8.679, 4.283, 8.606], [5.343, 5.73, 10.068], [0.952, 5.175, 9.615], [1.177, 5.092, 6.615], [6.14, 9.698, 7.95], [0.122, 8.522, 5.77], [2.787, 0.948, 14.34], [4.744, 5.787, 8.612], [5.435, 4.437, 5.997], [9.903, 0.354, 8.868], [8.719, 7.011, 13.8], [5.652, 0.36, 5.672], [0.051, 3.935, 6.393], [5.264, 4.657, 12.512], [9.838, 3.474, 7.788], [5.061, 3.176, 10.184], [8.956, 8.503, 7.806], [1.756, 0.089, 10.217], [3.875, 0.116, 13.402], [6.135, 2.37, 9.231], [4.578, 7.365, 8.187], [5.369, 8.294, 5.918], [9.338, 4.465, 5.439], [8.47, 9.982, 13.84], [8.583, 6.984, 5.528], [2.973, 9.179, 6.66], [0.42, 2.5, 10.242], [1.333, 9.26, 6.617], [5.412, 1.902, 7.834], [3.182, 5.008, 11.165], [9.041, 8.372, 6.184], [8.37, 9.922, 12.209], [1.845, 1.586, 6.515], [8.513, 8.486, 14.426], [5.596, 4.886, 7.559], [4.729, 4.534, 11.038], [5.975, 9.909, 9.564], [3.397, 1.702, 6.106], [9.642, 8.602, 10.268], [3.217, 5.222, 8.299], [0.969, 8.95, 8.173], [6.674, 5.241, 5.298], [7.063, 7.675, 22.936], [4.656, 9.59, 14.374], [11.019, 5.937, 23.31], [2.455, 5.12, 18.648], [8.864, 8.592, 18.201], [10.438, 4.42, 18.016], [2.961, 9.433, 23.357], [5.766, 9.424, 23.306], [3.28, 4.178, 21.533], [11.06, 4.188, 21.346], [4.519, 2.361, 19.683], [7.392, 4.794, 18.39], [2.962, 5.927, 23.351], [8.536, 0.678, 21.545], [7.062, 0.676, 22.933], [8.208, 9.429, 23.363], [6.972, 5.658, 16.518], [11.066, 0.68, 21.35], [8.161, 9.975, 16.955], [11.012, 2.44, 23.3], [3.286, 0.678, 21.542], [5.252, 10.217, 17.403], [5.816, 7.67, 21.348], [8.538, 7.683, 21.552], [4.44, 8.639, 16.08], [8.737, 4.48, 16.193], [7.212, 8.207, 19.111], [5.809, 4.174, 21.34], [2.956, 2.432, 23.352], [9.85, 2.367, 19.536], [6.76, 0.899, 16.744], [5.604, 1.986, 15.438], [1.279, 3.834, 19.373], [11.068, 7.694, 21.357], [4.91, 5.864, 19.689], [8.532, 4.184, 21.54], [4.4, 5.927, 21.823], [8.203, 2.429, 23.351], [9.65, 5.933, 21.836], [1.812, 4.181, 22.93], [3.394, 5.792, 16.956], [5.815, 0.671, 21.345], [9.791, 9.766, 19.593], [5.765, 5.92, 23.302], [5.346, 7.782, 19.162], [6.831, 2.298, 18.209], [1.515, 8.375, 17.807], [10.144, 6.003, 16.673], [5.761, 2.428, 23.299], [2.635, 9.661, 16.293], [2.912, 4.296, 15.579], [1.818, 7.683, 22.94], [1.812, 0.682, 22.934], [3.484, 7.763, 17.909], [4.401, 9.428, 21.828], [8.208, 5.926, 23.361], [9.646, 2.433, 21.826], [1.534, 6.647, 16.45], [11.018, 9.441, 23.321], [4.396, 2.428, 21.822], [1.964, 2.003, 19.233], [10.048, 6.321, 14.436], [4.451, 9.506, 19.754], [8.726, 3.218, 17.918], [10.442, 7.195, 18.424], [7.058, 4.177, 22.928], [3.708, 0.689, 18.823], [9.654, 9.433, 21.84], [3.286, 7.68, 21.545], [5.685, 3.965, 19.203], [7.501, 3.003, 13.32], [1.958, 10.056, 18.898], [7.196, 0.262, 14.525], [3.42, 1.618, 16.902], [4.77, 4.277, 17.506], [2.265, 6.199, 10.121], [9.799, 0.279, 14.291], [10.016, 2.935, 14.115], [3.827, 6.987, 15.278], [11.034, 0.694, 19.475], [5.688, 7.111, 17.116], [6.613, 4.561, 13.68], [10.524, 9.224, 16.845], [4.881, 1.173, 12.704], [8.456, 7.048, 16.774], [6.296, 1.687, 13.707], [4.371, 3.241, 15.951], [2.21, 5.924, 13.61], [8.782, 1.844, 16.499], [9.859, 0.284, 16.156], [5.771, 4.559, 15.308]]}, "run_times": ["melt and quench of 2 cells with the learned potential PET-MAD, 64 runs (163 atoms): 2,168 to 7,586 s each on 4 vCPUs (AMD EPYC, Intel Xeon).", "r²SCAN relaxation, 128 runs (163 atoms): 116 to 710 s each on 16 vCPUs (AMD EPYC, Intel Xeon).", "HSE06 single point, 4 runs (163 atoms): 454 to 679 s each on 16 vCPUs (AMD EPYC)."]}